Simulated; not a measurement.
{"formula": "In2AlN3", "space_group": "Cmc2_1", "property": "point defect", "of": {"defect": "interstitial H"}, "method": {"name": "HSE06 supercell at one k-point, with the atoms held where r²SCAN left them after a search in PBEsol, and corrected for its size", "program": "VASP 6.6.1, with our DFT code for the band gap and the permittivities, and pydefect 0.10.1 for the correction", "known_error": "Hydrogen's levels were 0.09 eV from measured ones on average in eight semiconductors."}, "notes": ["Charges from +1 to −1 were calculated, in a supercell of 72 atoms whose images lie 10.2 Å apart. There, at one mean-value k-point, away from Γ, VASP relaxed twelve defect structures with PBEsol, and then, with r²SCAN, the best at each charge that the defect held. A relaxation stops, often at its first step in the second functional, once it is predicted to gain under 4 meV more in the first or 8 meV in the second, and that gain is counted. One that runs out of steps may have up to 50 meV left. The size correction (after Kumagai and Oba) uses a static permittivity of 10.5 to 12.1 by axis.", "Only its likeliest places were calculated, so a lower one may have been missed. Only the nearest neighbours are listed, so longer bonds may be left out.", "A shallow level's depth isn't the hybrid's own, since the model takes its mass and permittivity from the study in r²SCAN.", "The remaining notes are on the crystal's structure and ground state.", "The gap in r²SCAN is typically 20 to 30% too narrow, by our tests."], "caution": "Some of these results are doubtful; see the notes after them.", "structure": {"cell": {"a": 10.206, "b": 5.874, "c": 5.442}, "sites": [["In", "8b", 0.1619, 0.1736, 0], ["Al", "4a", 0, 0.341, 0.4976], ["N", "4a", 0, 0.3681, 0.1487], ["N", "8b", 0.1512, 0.1817, 0.601]], "relaxed_in": "r²SCAN", "starting_structure": "a calculated one from the Alexandria database"}, "values": {"host_band_gap_eV": 2.06, "stable_charges": [1, 0], "transition_levels": [{"charges": "+1/0", "above_valence_band_eV": 2.04, "below_conduction_band_eV": 0.02, "kind": "shallow donor"}]}, "ground_state": {"method": "r²SCAN", "program": "our DFT code", "energy_above_hull_meV_per_atom": 12, "magnetic_order": "none"}, "notes_on_the_results": {"notes": ["VASP then ran HSE06 on two of the defect's structures and on the perfect cell, with the atoms held. Those are the states that were stable in r²SCAN or might become so, and the hybrid hasn't tested any other charge. The valence-band top is the perfect cell's highest level, moved by r²SCAN's step from its k-point to the true top, and the gap of 2.1 eV is HSE06's by our DFT code.", "As the Fermi level rises through the gap, the defect's charge goes from +1 to 0. (+1/0) is shallow: no deeper state of its electron was found, and a hydrogen-like model with a calculated band mass of 0.17 free-electron masses binds it by roughly 0.019 eV. No negative state was found to be stable in the gap.", "Counting from the valence-band top, the study from r²SCAN's energies, in the same gap, has (+1/0) shallow, about 0.019 eV from the conduction-band bottom by a hydrogen-like model.", "At a charge of +1, it has 1 N at 1.05 Å.", "In HSE06 some of the charge is in a band at a charge of 0, so that state is left out.", "These further numbers aren't settled. A state at a charge of 0 isn't counted, since some of the charge is in a band. If it is counted, then by HSE06's own states, at +1 and 0, (+1/0) lies 0.68 eV inside the conduction band. The energy of so spread an electron depends on the cell. At its one k-point, the perfect crystal's lowest empty level lies 1.03 eV above the conduction-band bottom, and the electron gains up to 0.13 eV by exchange with itself."]}, "run_times": {"this_property": ["Our DFT code, r²SCAN single point (12 atoms, 72 k-points): 8 s on 4 vCPUs (Intel Xeon Platinum 8259CL).", "Our DFT code, HSE06 single point with band energies (12 atoms, 90 k-points, bands at 1 k-point): 50 s on 16 vCPUs (AMD EPYC).", "Our DFT code, r²SCAN single point with band energies (12 atoms, 150 k-points, bands at 4 k-points): 12 s on 4 vCPUs (AMD EPYC).", "Our DFT code, r²SCAN DFPT Γ-point phonons, permittivity and Born charges with their ground state (12 atoms, 144 k-points, 576-point k-mesh for the density and further k-points of its own for the field's response): 8.1 min on 4 vCPUs (Intel Xeon 6975P-C).", "pydefect, finite-size charge corrections, 13 runs: 2 s each on 4 vCPUs, summing to 26 s.", "Its runs, timed or not, include those on the perfect crystal, and the semilocal search for the defect's structures."]}}